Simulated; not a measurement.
{"formula": "Mg2MnF6", "space_group": "P4_2/mnm", "property": "electric field gradients and quadrupole couplings", "method": {"name": "r²SCAN+U (U = 1.7 eV on Mn)", "program": "dft", "known_error": "In our tests on 74 crystals, none a known magnet or with a U, 83 quadrupole couplings lay typically 10% from the measured ones, but small ones can be far off, and in four salts with nearly degenerate d orbitals Fe's Mössbauer splittings were mostly 1.6 to 3 times too large."}, "notes": ["The gradients are for atoms at rest. Vzz is the tensor's principal value of largest size. A coupling is the size of eQVzz/h, for the isotope's tabulated quadrupole moment Q (Stone, IAEA, INDC(NDS)-0833, 2021). A site's number counts its element's sites in the structure's order.", "The gradients are those of the magnetic state, whose order, uneven filling of the orbitals or slight distortion can give a site a gradient or an asymmetry that the structure's symmetry forbids. Where it makes a site's atoms differ, the largest is given. An NQR line leaves out the hyperfine field of that order, which would split it.", "The remaining notes are on the crystal's structure and ground state.", "In our tests on five chlorides and bromides, the gap in r²SCAN with a U was up to 1.5 eV too narrow. We have tested no fluoride, whose gap may be several eV too narrow.", "r²SCAN+U can choose the wrong magnetic order, or give one to a crystal that really has none."], "caution": "The crystal's structure or ground state is in some doubt; see the notes after the results.", "structure": {"cell": {"a": 4.717, "c": 9.39}, "sites": [["Mg", "4e", 0, 0, 0.3328], ["Mn", "2a", 0, 0, 0], ["F", "4f", 0.3135, 0.3135, 0], ["F", "8j", 0.2979, 0.2979, 0.3244]], "relaxed_in": "r²SCAN+U (U = 1.7 eV on Mn)", "starting_structure": "a guess, made by putting other elements into a known structure and scaling its cell"}, "values": {"sites": {"Mg": {"Vzz_1e21_V_per_m2": 0.65, "asymmetry": 0.26, "isotope": "25Mg", "quadrupole_coupling_size_MHz": 3.13, "highest_NQR_line_MHz": 0.926}, "Mn": {"Vzz_1e21_V_per_m2": 2.69, "asymmetry": 0.06, "Vzz_axis": "at right angles to c", "isotope": "55Mn", "quadrupole_coupling_size_MHz": 21.5, "highest_NQR_line_MHz": 6.44}, "F1": {"Vzz_1e21_V_per_m2": -4.58, "asymmetry": 0.35}, "F2": {"Vzz_1e21_V_per_m2": -5.3, "asymmetry": 0.33}}}, "ground_state": {"method": "r²SCAN+U", "program": "dft", "energy_above_hull_meV_per_atom": 7, "magnetic_order": "ferromagnetic", "kind_of_order_is_decided_in_this_method": false}, "notes_on_the_results": {"notes": ["Among the atoms of Mn, Vzz lies along 2 different directions.", "By Löwdin's projections, Mn's d orbitals hold 5.19 electrons, and dxy + dx²−y² − (dxz + dyz)/2 − dz² is +0.02, with z along the axis of Vzz. These counts move charge from anions to cations, so they compare only between sites with like neighbours, and to about 0.03 electron. A positive imbalance makes Vzz more positive, but uneven p orbitals, which aren't counted, often outweigh it.", "The remaining notes are on the crystal's structure and ground state.", "The magnetic order is undecided, since the lowest states are too close to rank with confidence.", "The gap depends on the order: in r²SCAN+U and on the same k-points, another state, with opposed spins and no net moment, has a gap that is 0.37 eV wider."]}, "run_times": {"this_property": ["r²SCAN+U single point with electric field gradients (18 atoms, 192 k-points, spin-polarised): 36 s on 4 vCPUs (AMD EPYC).", "r²SCAN+U single point (18 atoms, 192 k-points, spin-polarised): 43 s on 4 vCPUs (AMD EPYC).", "Together these used 5.3 vCPU-minutes."]}}